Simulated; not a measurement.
{"formula": "Cu3OF5", "space_group": "Pc", "property": "effective masses", "method": {"name": "r²SCAN without spin–orbit coupling or phonons, as the bare bands' conductivity masses, averaged over each edge's carriers at 300 K", "program": "The DFT code and BoltzTraP2 26.3.1", "known_error": "We have no test on magnets or on bands as narrow as its holes', whose masses depend strongly on the functional, and whose real carriers often hop as small polarons."}, "notes": ["A carrier's mass is the harmonic mean over directions.", "The distance to the next band is the least at one k-point, among the states within 0.1 eV of the edge.", "The moments are held in their order, which a real crystal may have lost at 300 K. Another order, even of nearly the same energy, can halve or double a heavy mass.", "Values are capped at 50 mₑ. A heavier mass is only rough, and the interpolation's noise can make it far too light.", "Coordinates of k are in the reciprocal axes of the conventional cell.", "The remaining notes are on the crystal's structure and ground state.", "r²SCAN can choose the wrong magnetic order, or give one to a crystal that really has none."], "caution": "Some of these results are doubtful; see the notes after them.", "structure": {"cell": {"a": 4.504, "b": 4.574, "c": 10.171, "beta": 111.66}, "sites": [["Cu", "2a", 0, 0.2186, 0], ["Cu", "2a", 0.3042, 0.2524, 0.3407], ["Cu", "2a", 0.6224, 0.2498, 0.657], ["O", "2a", 0.2662, 0.0883, 0.4983], ["F", "2a", 0.0146, 0.4202, 0.834], ["F", "2a", 0.3692, 0.4391, 0.1835], ["F", "2a", 0.5725, 0.0525, 0.8144], ["F", "2a", 0.7179, 0.4751, 0.5161], ["F", "2a", 0.9189, 0.0408, 0.155]], "relaxed_in": "r²SCAN", "starting_structure": "a calculated one from the Materials Project"}, "values": {"electron_mass_mₑ": 2.9, "electron_masses_by_direction_mₑ": {"along b": 1.7, "along a": 2.3, "normal to the ab plane": "over 50"}, "electron_density_of_states_mass_mₑ": 5.0, "effective_density_of_conduction_states_at_300_K_per_cm3": 2.8e+20, "conduction_bottom_at": "zone-boundary point k = (0.5, 0.5, −0.5)", "distance_to_the_next_conduction_band_of_its_spin_eV": 0.11, "hole_mass_mₑ": 11, "hole_masses_by_direction_mₑ": {"along b": 7.1, "at 4° from a": 10, "at 4° from the normal to the ab plane": 32}, "hole_density_of_states_mass_mₑ": 13, "effective_density_of_valence_states_at_300_K_per_cm3": 1.2e+21, "valence_top_at": "zone-boundary point k = (0, 0.5, 0.5)", "distance_to_the_next_valence_band_of_its_spin_eV": 0.01}, "ground_state": {"method": "r²SCAN", "program": "dft", "energy_above_hull_meV_per_atom": 73, "magnetic_order": "antiferromagnetic"}, "notes_on_the_results": {"notes": ["Electrons, whose edge lies at the zone-boundary point k = (0.5, 0.5, −0.5): 1.73 mₑ along b, 2.30 along a and 110 normal to the ab plane, with a harmonic mean of 2.93. Their density-of-states mass, with all bands and valleys, is 5.04 mₑ. At the edge's own wavevector, the next band of its spin lies 0.18 eV higher. Among the states within 0.1 eV of the edge, that vertical distance falls to about 0.11 eV.", "HSE06 puts the valence top at Γ, so the holes' masses may differ from these.", "The gap of these bands, 0.38 eV, is well under HSE06's, 2.09, but HSE06 can overstate the gaps of such compounds, so either may be the nearer.", "The real crystal may be a metal, without these band edges.", "The remaining notes are on the crystal's structure and ground state.", "Without a U, the gap in r²SCAN of a compound with moments on an open d shell can be several times too narrow."]}, "run_times": {"this_property": ["r²SCAN single point with band energies, 6 runs (18 atoms, 448 k-points, spin-polarised): from 67 s (bands at 1 k-point) to 3.8 min (bands at 292 k-points) on 16 vCPUs, summing to 14 min.", "BoltzTraP2, band interpolation and Boltzmann transport (18 atoms, 14 bands, 664 irreducible k-points): 14 s on 4 vCPUs (Intel Xeon).", "Together these used 3.7 vCPU-hours."]}}